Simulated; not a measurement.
{"formula": "Pd2Ag8Au", "space_group": "C2/m", "property": "Mössbauer parameters", "of": {"nucleus": "197Au"}, "method": {"name": "r²SCAN", "program": "dft", "known_error": "Those of linear gold(I) were 11 to 38% too small, and those of square-planar gold(III) up to 1.9 mm/s off, most of all where the measured one is near zero."}, "notes": ["Spin–orbit coupling is left out, which can move the gradients at and beside Au. In our tests it moved some heavy elements' by next to nothing, and Bi's in Bi₂Se₃ by over half."], "values": {"sites": {"Au": {"isomer_shift_mm_per_s": null, "quadrupole_splitting_mm_per_s": -0.1, "Vzz_1e21_V_per_m2": -0.91, "asymmetry": 0.46, "Vzz_axis": "at 51° to its shortest bond (to Ag)"}}}, "structure": {"cell": {"a": 14.638, "b": 4.083, "c": 6.408, "beta": 105.15}, "sites": [["Pd", "4i", 0.2727, 0, 0.364], ["Ag", "4i", 0.094, 0, 0.458], ["Ag", "4i", 0.1829, 0, 0.9102], ["Ag", "4i", 0.3609, 0, 0.8112], ["Ag", "4i", 0.4535, 0, 0.2728], ["Au", "2a", 0, 0, 0]], "relaxed_in": "r²SCAN", "starting_structure": "a calculated one from the Alexandria database"}, "ground_state": {"method": "r²SCAN", "program": "dft", "energy_above_hull_meV_per_atom": 11, "magnetic_order": "none"}, "notes_on_the_results": {"notes": ["The parameters are for atoms at rest. Velocities are for the γ ray of 77.3 keV. The splitting has the sign of eQVzz, for the ground level's tabulated quadrupole moment Q of +547 mb (Stone, IAEA, INDC(NDS)-0833, 2021).", "At Au the isomer shift comes out as +1.59 mm/s.", "At Au, a coarser mesh of k-points changes the quadrupole splitting by 0.02 mm/s.", "By Löwdin's projections in the DFT code, Au's d orbitals hold 9.81 electrons, and dxy + dx²−y² − (dxz + dyz)/2 − dz² is 0.00, with z along the axis of Vzz. These counts move charge from anions to cations, so they compare only between sites with like neighbours, and to about 0.03 electron. A positive imbalance makes Vzz more positive, but uneven p orbitals, which aren't counted, often outweigh it.", "The isomer shift is against a source in Pt, from the density at the nucleus by a straight line that is fitted to the measured shifts of 12 sites. It misses those by nearly a fifth of their range, so the shift isn't given as a value."]}, "run_times": {"this_property": ["r²SCAN single point with electric field gradients (11 atoms, 1,080 k-points): 28 s on 16 vCPUs (Intel Xeon).", "r²SCAN single point with electric field gradients on a coarser k-mesh as a check (11 atoms, 540 k-points): 87 s on 4 vCPUs (Intel Xeon).", "r²SCAN single point (11 atoms, 540 k-points): 22 s on 16 vCPUs (AMD EPYC).", "Together these used 19 vCPU-minutes."]}}